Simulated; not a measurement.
{"formula": "Cu2ZnSiS4", "space_group": "Pmn2_1", "property": "core-level shift in X-ray photoemission", "of": {"line": "Si 2p", "reference": "silicon, in space group 227"}, "method": {"name": "r²SCAN without spin–orbit coupling, with a core electron taken out of one atom in a supercell of 32 atoms, and the valence electrons relaxed (ΔSCF). Our own script subtracts the reference crystal's result", "program": "VASP 6.6.1, with our DFT code and pydefect 0.10.1 for a charged supercell's images", "known_error": "In our tests on 31 lines of mostly covalent crystals with a gap and no oxygen or halogen, it missed the measured shifts by 0.3 eV on average, usually too high, and by about 0.9 in diamond, AlN and ZnS, while in ionic oxides most shifts were about 1 eV too high."}, "notes": ["The hole leaves the supercell charged. The screening part includes a correction of +0.37 eV for its periodic images, with the electrons' permittivity of 6.4 to 6.9 that our DFT code gives in r²SCAN.", "Counted from the valence band's top, as the known error's measurements of such crystals are too, a shift tells as much of that top as of the atom's charge. Counted from the Fermi level, as most spectra are, the line would lie higher by up to that top's real distance from the conduction band. The top is r²SCAN's, whose error differs between kinds of state, so a small shift between two crystals with unlike tops may be the functional's.", "The reference is counted from its valence band's top, so the shift is higher than it would be from its Fermi level, by up to its gap. The reference's hole is corrected for its periodic images, and that is subtracted with it.", "A positive shift is a higher binding energy than the reference's. The initial-state part is from the level's depth in the ground state, and the screening part is positive where the hole is screened less well than in the reference. Satellites, vibrations and surfaces are left out.", "The level's depth is from the crystal's own cell, and the screening part from two runs of the supercell with the same settings, with the hole and without. There the hole's atom is a species of its own, and the others may have softer PAW files.", "The reference was calculated at its measured structure.", "The remaining notes are on the crystal's structure and ground state.", "r²SCAN puts Cu's and Ag's filled d levels too high, so such a compound's gap is typically 0.6 to 1.1 eV too narrow, and can close."], "structure": {"cell": {"a": 7.311, "b": 6.411, "c": 6.116}, "sites": [["Cu", "4b", 0.248, 0.1718, 0], ["Zn", "2a", 0, 0.3482, 0.4907], ["Si", "2a", 0, 0.6703, 0.9897], ["S", "2a", 0, 0.3554, 0.8739], ["S", "2a", 0, 0.6803, 0.3405], ["S", "4b", 0.2371, 0.8341, 0.8712]], "relaxed_in": "r²SCAN", "starting_structure": "a measured one from the Crystallography Open Database"}, "values": {"binding_energy_from_the_valence_band_top_eV": 101.24, "binding_energy_shift_eV": 2.45, "initial_state_part_eV": 2.06, "screening_part_eV": 0.39, "counted_from": "the valence band's top", "reference_counted_from": "the valence band's top"}, "ground_state": {"method": "r²SCAN", "program": "our DFT code", "energy_above_hull_meV_per_atom": 0, "magnetic_order": "none"}, "run_times": {"this_property": ["Our DFT code, r²SCAN DFPT permittivity and Born charges with their ground state (16 atoms, 72 k-points, 8×8×8 k-mesh for the field's response in a reduced basis): 2.3 min on 16 vCPUs (AMD EPYC).", "Our DFT code, r²SCAN DFPT permittivity and Born charges with their ground state (2 atoms, 9×9×9 k-mesh, 10×10×10 k-mesh for the field's response in a reduced basis): 9 s on 4 vCPUs (Intel Xeon).", "pydefect, image-charge correction, 2 runs: 1 to 2 s each on 4 vCPUs (AMD EPYC).", "Its runs, timed or not, include those on its reference."]}}